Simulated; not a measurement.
{"formula": "SrAg6O4", "space_group": "Pnna", "property": "electric field gradients and quadrupole couplings", "method": {"name": "r²SCAN", "program": "dft", "known_error": "In our tests on 74 crystals, 83 quadrupole couplings of various elements lay typically 10% from the measured ones, and within 25% four times in five, though small ones can be far off."}, "notes": ["The gradients are for atoms at rest. Vzz is the tensor's principal value of largest size. A coupling is the size of eQVzz/h, for the isotope's tabulated quadrupole moment Q (Stone, IAEA, INDC(NDS)-0833, 2021). A site's number counts its element's sites in the structure's order.", "The remaining notes are on the crystal's structure and ground state.", "r²SCAN puts Cu's and Ag's filled d levels too high, so such a compound's gap is typically 0.8 to 1.5 eV too narrow, and can close."], "values": {"sites": {"Ag1": {"Vzz_1e21_V_per_m2": -17.8, "asymmetry": 0.17}, "Ag2": {"Vzz_1e21_V_per_m2": -7.49, "asymmetry": 0.65}, "Ag3": {"Vzz_1e21_V_per_m2": -18.3, "asymmetry": 0.13}, "Ag4": {"Vzz_1e21_V_per_m2": -18.6, "asymmetry": 0.09}, "Sr": {"Vzz_1e21_V_per_m2": -4.85, "asymmetry": 0.33, "isotope": "87Sr", "quadrupole_coupling_size_MHz": 35.8, "highest_NQR_line_MHz": 5.91}, "O1": {"Vzz_1e21_V_per_m2": -5.05, "asymmetry": 0.25, "Vzz_axis": "at 71° to its shortest bond (to Ag)", "isotope": "17O", "quadrupole_coupling_size_MHz": 3.12, "highest_NQR_line_MHz": 0.926}, "O2": {"Vzz_1e21_V_per_m2": 1.73, "asymmetry": 0.64, "Vzz_axis": "at 67° to its shortest bond (to Ag)", "isotope": "17O", "quadrupole_coupling_size_MHz": 1.07, "highest_NQR_line_MHz": 0.3}}}, "structure": {"cell": {"a": 6.497, "b": 12.459, "c": 8.937}, "sites": [["Ag", "4a", 0, 0, 0], ["Ag", "4d", 0.0933, 0.25, 0.25], ["Ag", "8e", 0.076, 0.739, 0.4604], ["Ag", "8e", 0.2076, 0.1212, 0.7355], ["Sr", "4c", 0.25, 0, 0.382], ["O", "8e", 0.0457, 0.6199, 0.917], ["O", "8e", 0.0923, 0.6033, 0.3268]], "relaxed_in": "r²SCAN", "starting_structure": "a measured one from the Crystallography Open Database"}, "ground_state": {"method": "r²SCAN", "program": "dft", "energy_above_hull_meV_per_atom": 2, "magnetic_order": "none"}, "notes_on_the_results": {"notes": ["By Löwdin's projections, O1's p orbital along the axis of Vzz holds 1.75 electrons, and the two across it 1.65 each on average; O2's p orbital along the axis of Vzz holds 1.67 electrons, and the two across it 1.70 each on average. These counts move charge from anions to cations, so they compare only between sites with like neighbours, and to about 0.03 electron. In our tests an imbalance of under 0.2 electron followed the gradient poorly."]}, "run_times": {"this_property": ["r²SCAN single point with electric field gradients (44 atoms, 48 k-points): 27 s on 16 vCPUs (AMD EPYC).", "r²SCAN single point (44 atoms, 48 k-points): 42 s on 16 vCPUs (AMD EPYC).", "Together these used 18 vCPU-minutes."]}}